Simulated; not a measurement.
{"formula": "CuCl", "space_group": "F-43m", "property": "relaxed structure and ground state", "method": {"name": "r²SCAN", "program": "VASP 6.6.1", "in_general": "The crystal is relaxed with density functional theory in VASP, a plane-wave PAW code, using r²SCAN, a meta-GGA functional, with spin. DFT starts from a learned potential's guess (PET-MAD or PET-OMat) where that lies near the starting structure, and from the starting structure too where the guess goes far. A few collinear magnetic orders are tried wherever a moment survives, and the relaxation keeps the starting symmetry unless such an order lowers it. All this is at 0 K, for perfectly ordered crystals, without zero-point energy, spin–orbit coupling, a Hubbard U or long-range dispersion forces. VASP gives the energies, forces and stresses, and our own optimiser moves the atoms and the cell, with the stress corrected for the finite cutoff.", "caveats": ["r²SCAN binds monovalent Cu in halides too weakly against divalent Cu and the metal, by 0.3 to 0.5 eV for each Cu atom in our tests against measurement. So it makes the real CuCl, CuBr and CuI unstable, and halides with less Cu too stable."]}, "notes": ["r²SCAN binds monovalent Cu in halides too weakly against divalent Cu and the metal, by 0.3 to 0.5 eV for each Cu atom in our tests against measurement. So it makes the real CuCl, CuBr and CuI unstable, and halides with less Cu too stable."], "structure": {"cell": {"a": 5.351}, "sites": [["Cu", "4a", 0, 0, 0], ["Cl", "4c", 0.25, 0.25, 0.25]], "relaxed_in": "r²SCAN", "starting_structure": "a measured one from the Crystallography Open Database", "before_relaxation": {"space_group": "F-43m", "cell": {"a": 5.42}, "sites": [["Cu", "4a", 0, 0, 0], ["Cl", "4c", 0.25, 0.25, 0.25]]}}, "values": {"volume_Å3_per_atom": 19.16, "density_g_per_cm3": 4.29, "formation_energy_eV_per_atom": -0.55, "cohesive_energy_eV_per_atom": 3.13, "band_gap_eV": 0.96, "least_direct_gap_eV": 0.96, "magnetic_order": "none"}, "measured": ["Measured at an unlisted temperature: a = 5.420 Å (Hull and Keen, Physical Review B, 1994; COD 9013925). The relaxed volume is 3.8% smaller."], "notes_on_the_results": {"notes": ["Relaxed CuCl: space group F-43m, 2 atoms in the primitive cell, 19.16 Å³ per atom, 4.29 g/cm³", "Neighbours: Cu has 4 Cl at 2.32 Å [CuCl₄ tetrahedron]. Cl has 4 Cu at 2.32 Å. The shortest Cu–Cu distance is 3.78 Å.", "Formation energy: −0.550 eV per atom, from fcc Cu (space group Fm-3m) and Cl₂ molecules.", "Magnetism: no moments. No lower state came from starting with parallel or opposed spins.", "Band gap (r²SCAN): 0.96 eV, direct, at Γ."]}, "run_times": {"this_calculation": ["VASP, r²SCAN single point, 5 runs: from 9 s (2 atoms, 6×6×6 k-mesh, light settings) to 28 s (2 atoms, 12×12×12 k-mesh) on 4 vCPUs (AMD EPYC), summing to 1.7 min.", "The learned potential PET-OMat, finite-difference Hessian to precondition DFT's relaxation (2 atoms): 9 s on 4 vCPUs (AMD EPYC).", "VASP, r²SCAN relaxation (2 atoms, 6×6×6 k-mesh, 3 steps): 35 s on 4 vCPUs (AMD EPYC).", "VASP, r²SCAN single point with band energies (2 atoms, 8×8×8 k-mesh, bands at 110 k-points): 38 s on 4 vCPUs (AMD EPYC).", "Together these used 12 vCPU-minutes."]}}